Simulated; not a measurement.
{"formula": "Na2ScSbS4", "space_group": "Imma", "property": "Bader charges", "method": {"name": "r²SCAN, with Bader's analysis of the density", "program": "our DFT code", "known_error": "In our tests on over 100 crystals, our DFT code's and VASP's mean charges of an element differed by 0.01 e in the median, and by about 0.3 e at most, in perchlorates, where our DFT code's match a calculation with all the electrons."}, "notes": ["Sites are numbered by element in the order of the structure's list, and are given only where an element's atoms differ by 0.05 e or more.", "A Bader charge is not an oxidation state: in a salt it's usually smaller, and in an alloy it also counts how the atoms share the space.", "Our own script averages the atoms' charges, and gives any maximum of the density on a bond between two like atoms of a non-metal or metalloid to those atoms.", "The values leave out spin–orbit coupling.", "The remaining notes are on the crystal's structure and ground state.", "The gap in r²SCAN is typically 20 to 30% too narrow, by our tests."], "values": {"mean_charges_e": {"Na": 0.86, "Sc": 1.88, "Sb": 1.33, "S": -1.23}, "charges_of_unlike_sites_e": {"S1": -1.29, "S2": -1.18}, "mean_basin_volumes_Å3": {"Na": 9.1, "Sc": 10.5, "Sb": 19.6, "S": 30.5}}, "structure": {"cell": {"a": 7.754, "b": 7.909, "c": 11.111}, "sites": [["Na", "4a", 0, 0, 0], ["Na", "4c", 0.25, 0.25, 0.25], ["Sc", "4d", 0.25, 0.25, 0.75], ["Sb", "4b", 0, 0, 0.5], ["S", "8h", 0, 0.0246, 0.7449], ["S", "8i", 0.2437, 0.25, 0.5146]], "relaxed_in": "r²SCAN", "starting_structure": "a calculated one from the Alexandria database"}, "ground_state": {"method": "r²SCAN", "program": "our DFT code", "energy_above_hull_meV_per_atom": 38, "magnetic_order": "none"}, "run_times": {"this_property": ["Our DFT code, r²SCAN single point with Bader charges (16 atoms, 5×5×5 k-mesh): 34 s on 4 vCPUs (Intel Xeon)."]}}